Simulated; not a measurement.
{"formula": "Na2PbNpF8", "space_group": "Pmmm", "property": "relaxed structure and formation energy", "method": {"name": "r²SCAN", "program": "dft", "known_error": "On compounds of Pa to Cm in our tests, with or without rVV10, it missed over 50 measured formation enthalpies by 0.07 to 0.08 eV per atom and 147 volumes by 2.2% on average."}, "notes": ["A learned potential took the relaxation's first steps, and DFT finished it. No distortion of lower symmetry was looked for, except any that an order of spins or orbitals brings, so the crystal may be unstable against one.", "The values with spin–orbit coupling rest on a further run, with no atom moved and the spins started along c. All the others leave it out. With Pa to Cm we haven't tested the coupling's effect on the formation energy against measurement, and it can differ much between functionals and between programs.", "The hull is built from a list of measured and predicted phases of these elements, in the same method. Most of those were relaxed by a learned potential and then loosely by DFT, which in a few left the potential's cell as it was.", "In our tests the cohesive energies of Th to Cm missed by up to 1 eV per atom.", "Without spin–orbit coupling, which lowers free atoms of Tl, Pb, Bi and Po, the cohesive energy is too high.", "A label such as F1 counts that element's sites, in the structure's order.", "The formation energy is relative to bcc Na, fcc Pb, α-Np and F₂ molecules.", "Our list of phases has no other structure of this formula, so none was compared.", "A partly filled 5f shell has several states in r²SCAN, and a calculation can end in one that is up to 0.1 eV per atom above the lowest, with another gap and another ranking of the magnetic orders.", "The moments on neptunium are the spins alone, without the orbital moment, which opposes the spin and is usually as large or larger. The real moments on neptunium, and their order, may be quite different, or they may vanish.", "Neptunium has no stable isotope, so this crystal is radioactive.", "r²SCAN can choose the wrong magnetic order, or give one to a crystal that really has none."], "caution": "Some of these results are doubtful; see the notes after them.", "values": {"formation_energy_eV_per_atom": -3.317, "energy_above_hull_meV_per_atom": 26, "cohesive_energy_eV_per_atom": 4.68, "band_gap_eV": 1.57, "gap_is_direct": false, "least_direct_gap_eV": 1.58, "density_g_per_cm3": 5.98, "volume_Å3_per_atom": 14.85, "magnetic_order": "ferromagnetic", "kind_of_order_is_decided_in_this_method": false, "net_moment_μB_per_formula_unit": 3.0, "formation_energy_with_spin_orbit_eV_per_atom": -3.284, "band_gap_with_spin_orbit_eV": 1.52, "dimensions_of_bonding": 3, "is_polar": false, "nearest_neighbours_Å": {"Np–F": 2.21, "Na–F": 2.31, "Pb–F": 2.45}, "neighbours": {"Na": "8 F (2 at 2.31, 4 at 2.49 and 2 at 2.65 Å) [NaF₈ cube]", "Pb": "8 F (4 at 2.45 and 4 at 2.63 Å) [PbF₈ cube]", "Np": "8 F (4 at 2.21 and 4 at 2.34 Å) [NpF₈ cube]", "F1": "2 Na at 2.31 Å and 2 Pb at 2.45 Å", "F2": "2 Np at 2.34 Å (116° apart) and 2 Na at 2.65 Å", "F3": "1 Np at 2.21 Å, 2 Na at 2.49 Å and 1 Pb at 2.63 Å"}, "shortest_distances_of_other_pairs_Å": {"Na–Na": 3.73, "Na–Pb": 3.91, "Pb–Pb": 3.97, "Np–Np": 3.97}, "lowest_mixture_of_other_formulas": [{"formula": "Na2NpF6", "space_group": "Immm", "share_of_atoms": 0.75, "formation_energy_eV_per_atom": -3.605, "structure_is_from": "our own calculations"}, {"formula": "PbF2", "space_group": "Fm-3m", "share_of_atoms": 0.25, "formation_energy_eV_per_atom": -2.557, "structure_is_from": "the Materials Project"}], "energy_above_that_mixture_meV_per_atom": 26}, "structure": {"cell": {"a": 3.968, "b": 5.605, "c": 8.012}, "sites": [["Na", "2q", 0, 0, 0.2326], ["Pb", "1f", 0.5, 0.5, 0], ["Np", "1h", 0.5, 0.5, 0.5], ["F", "2m", 0, 0.2425, 0], ["F", "2n", 0, 0.2776, 0.5], ["F", "4v", 0.5, 0.2583, 0.2819]], "relaxed_in": "r²SCAN", "before_relaxation": {"source": "a calculated one from the Alexandria database", "space_group": "Pmmm", "cell": {"a": 4.008, "b": 5.704, "c": 8.111}, "sites": [["Na", "2q", 0, 0, 0.233], ["Pb", "1f", 0.5, 0.5, 0], ["Np", "1h", 0.5, 0.5, 0.5], ["F", "2m", 0, 0.2436, 0], ["F", "2n", 0, 0.2819, 0.5], ["F", "4v", 0.5, 0.2608, 0.2837]]}}, "notes_on_the_results": {"notes": ["Through its 8 F, Na shares edges with 4 Na, 4 Pb and 4 Np. Through its 8 F, Pb shares edges with 8 Na, 2 Pb and 2 Np. Through its 8 F, Np shares edges with 8 Na, 2 Pb and 2 Np.", "The magnetic order is undecided, since the lowest states are too close to rank with confidence.", "The band gap is indirect, from the zone-boundary point k = (0.5, 0, 0) to the zone-boundary point k = (0.5, 0.5, 0). Both edges of the gap belong to the majority spin. The least direct gap within one spin lies at the zone-boundary point k = (0.5, 0.5, 0). r²SCAN puts the filled 5f levels of neptunium too high and the empty ones too low, so the real gap may be much wider than r²SCAN's, as it was by 1.5 to 2 eV in our tests of three dioxides. Here k is in the reciprocal axes of the conventional cell."]}, "run_times": {"relaxation_and_ground_state": ["The learned potential PET-OMat, first guess at the structure, which DFT may not use (12 atoms): 11 s on 4 vCPUs (AMD EPYC).", "r²SCAN single point, 14 runs: from 13 s (12 atoms, 48 k-points, light settings) to 58 s (24 atoms, 24 k-points, spin-polarised, light settings) on 4 vCPUs (Intel Xeon), summing to 7.8 min.", "r²SCAN single point, 4 runs (spin-polarised): from 18 s (12 atoms, 240 k-points) to 1.8 min (48 atoms, 60 k-points) on 16 vCPUs (Intel Xeon), summing to 3.2 min.", "r²SCAN relaxation (12 atoms, 48 k-points, spin-polarised, 5 steps): 91 s on 4 vCPUs (Intel Xeon).", "r²SCAN single point with band energies, 2 runs (12 atoms, 240 k-points, spin-polarised): 26 s (bands at 25 k-points) and 28 s (bands at 87 k-points) on 16 vCPUs (Intel Xeon).", "r²SCAN single point with band energies (12 atoms, 36 k-points, bands at 15 k-points, spin-polarised): 37 s on 4 vCPUs (Intel Xeon).", "r²SCAN+SOC single point with band energies (12 atoms, 36 k-points, bands at 15 k-points): 45 s on 16 vCPUs (Intel Xeon).", "Together these used 2.0 vCPU-hours."]}}